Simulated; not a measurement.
{"formula": "AgZn8Ga6", "space_group": "R-3", "property": "Bader charges", "method": {"name": "r²SCAN, with Bader's analysis of the density", "program": "our DFT code", "known_error": "In our tests on over 100 crystals, our DFT code's and VASP's mean charges of an element differed by 0.01 e in the median, and by about 0.3 e at most, in perchlorates, where our DFT code's match a calculation with all the electrons."}, "notes": ["Sites are numbered by element in the order of the structure's list, and are given only where an element's atoms differ by 0.05 e or more.", "A Bader charge is not an oxidation state: in a salt it's usually smaller, and in an alloy it also counts how the atoms share the space.", "Our own script averages the atoms' charges, and gives any maximum of the density on a bond between two like atoms of a non-metal or metalloid to those atoms.", "Electrons between the atoms, as in an electride, count as an atom's unless the density has a maximum there."], "caution": "The crystal's structure or ground state is in some doubt; see the notes after the results.", "values": {"mean_charges_e": {"Ag": -0.43, "Zn": 0.1, "Ga": -0.06}, "charges_of_unlike_sites_e": {"Zn1": 0.2, "Zn2": 0.07}, "mean_basin_volumes_Å3": {"Ag": 19.7, "Zn": 15.9, "Ga": 17.7}}, "structure": {"cell": {"a": 8.499, "c": 12.132}, "sites": [["Ag", "3a", 0, 0, 0], ["Zn", "6c", 0, 0, 0.2185], ["Zn", "18f", 0.0381, 0.4151, 0.571], ["Ga", "18f", 0.0329, 0.2072, 0.4082]], "relaxed_in": "r²SCAN", "starting_structure": "a calculated one from the Alexandria database"}, "ground_state": {"method": "r²SCAN", "program": "our DFT code", "energy_above_hull_meV_per_atom": 134, "magnetic_order": "none"}, "notes_on_the_results": {"notes": ["The remaining notes are on the crystal's structure and ground state.", "Started from a learned potential's guess instead, DFT relaxes the crystal into another form, with space group R-3 and 16.49 Å³ per atom, which is 32 meV per atom lower, and which the energy above the hull doesn't count."]}, "run_times": {"this_property": ["Our DFT code, r²SCAN single point with Bader charges (15 atoms, 400 k-points): 16 s on 16 vCPUs (AMD EPYC)."]}}